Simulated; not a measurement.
{"formula": "La12MgNi6", "space_group": "Im-3", "property": "plasma frequency and Fermi velocity", "method": {"name": "r²SCAN", "program": "The DFT code and BoltzTraP2 26.3.1", "known_error": "In our tests on 28 metals, its plasma frequencies missed the measured ones by 13% in the median and were mostly too high, most of all in the magnets Fe and FeSn, at 1.7 and 2.6 times the measured."}, "notes": ["BoltzTraP2 interpolated the bands from 3513 irreducible k-points. The sums over the Fermi surface are at 300 K, without spin–orbit coupling. The plasma frequency is Drude's, unscreened. All electrons are taken to have one mean free path λ, which isn't calculated. Correlations that make electrons heavier are left out."], "structure": {"cell": {"a": 10.255}, "sites": [["La", "24g", 0, 0.1839, 0.3131], ["Mg", "2a", 0, 0, 0], ["Ni", "12e", 0.1249, 0, 0.5]], "relaxed_in": "r²SCAN", "starting_structure": "a calculated one from the Alexandria database"}, "values": {"plasma_frequency_eV": 2.26, "rms_fermi_velocity_1e5_m_per_s": 2.41, "resistivity_times_mean_free_path_1e-16_ohm_m2": 24.7}, "ground_state": {"method": "r²SCAN", "program": "dft", "energy_above_hull_meV_per_atom": 0, "magnetic_order": "none"}, "notes_on_the_results": {"notes": ["On their own k-mesh, these sums have 0.96 states per eV and atom at the Fermi level."]}, "run_times": {"this_property": ["r²SCAN single point with band energies, 18 runs (19 atoms, 5×5×5 k-mesh): from 10 s (bands at 18 k-points) to 3.8 min (bands at 703 k-points) on 16 vCPUs, summing to 24 min.", "BoltzTraP2, band interpolation and Boltzmann transport, 6 runs (19 atoms): from 3 s (15 bands, 18 irreducible k-points) to 22 s (15 bands, 1,269 irreducible k-points) on 4 vCPUs (Intel Xeon), summing to 42 s.", "BoltzTraP2, band interpolation and Boltzmann transport (19 atoms, 15 bands, 3,513 irreducible k-points): 96 s on 32 vCPUs (AMD EPYC).", "Together these used 7.4 vCPU-hours."]}}